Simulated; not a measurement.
{"formula": "Li2Mn2Br7", "space_group": "C2/m", "property": "relaxed structure and formation energy", "method": {"name": "r²SCAN+U+rVV10 (U = 1.7 eV on Mn)", "program": "dft", "known_error": "On oxides and halides with a U in our tests, it missed measured formation enthalpies by 0.03 eV per atom and volumes by 2% on average. Its competing phases and elements may have used any of our builds. Put on one zero, their energies agreed within 0.13 meV per atom in nine of ten, but about one magnetic run in fifty ended in another state."}, "notes": ["A learned potential took the relaxation's first steps, and DFT finished it. No distortion of lower symmetry was looked for, except any that an order of spins or orbitals brings, so the crystal may be unstable against one.", "The hull is built from a list of measured and predicted phases of these elements, in the same method. Most of those were relaxed by a learned potential and then loosely by DFT, which in a few left the potential's cell as it was.", "The energies of the metals with a U, and of O₂, F₂ and Cl₂, each have a shift that is fitted to measured formation enthalpies.", "A label such as Br1 counts that element's sites, in the structure's order.", "The formation energy is relative to bcc Li, Mn's fitted energy and solid Br₂.", "Our list of phases has no other structure of this formula, so none was compared.", "Its gap is called direct or indirect in the zone of the magnetic cell, which is twice as large as the crystal's primitive cell and folds its bands.", "In our tests on five chlorides and bromides, the gap in r²SCAN with a U was up to 1.5 eV too narrow.", "r²SCAN+U+rVV10 can choose the wrong magnetic order, or give one to a crystal that really has none."], "structure": {"cell": {"a": 7.971, "b": 12.065, "c": 6.712, "beta": 87.65}, "sites": [["Li", "4g", 0, 0.2766, 0], ["Mn", "4i", 0.2924, 0, 0.6292], ["Br", "2c", 0, 0, 0.5], ["Br", "4i", 0.4031, 0, 0.2584], ["Br", "8j", 0.2471, 0.1894, 0.7688]], "relaxed_in": "r²SCAN+U+rVV10 (U = 1.7 eV on Mn)", "before_relaxation": {"source": "a calculated one from the Alexandria database", "space_group": "C2/m", "cell": {"a": 7.884, "b": 12.68, "c": 7.155, "beta": 90.33}, "sites": [["Li", "4g", 0, 0.2531, 0], ["Mn", "4i", 0.2974, 0, 0.6292], ["Br", "2c", 0, 0, 0.5], ["Br", "4i", 0.3905, 0, 0.2879], ["Br", "8j", 0.2492, 0.1707, 0.7985]]}}, "values": {"formation_energy_eV_per_atom": -1.2, "energy_above_hull_meV_per_atom": 119, "band_gap_eV": 0.52, "gap_is_direct": false, "least_direct_gap_eV": 0.54, "density_g_per_cm3": 3.52, "volume_Å3_per_atom": 29.31, "magnetic_order": "antiferromagnetic", "kind_of_order_is_decided_in_this_method": true, "net_moment_μB_per_formula_unit": 0.0, "dimensions_of_bonding": 3, "is_polar": false, "nearest_neighbours_Å": {"Mn–Br": 2.49, "Li–Br": 2.63}, "neighbours": {"Li": "6 Br (2 at 2.63, 2 at 2.67 and 2 at 3.28 Å)", "Mn": "5 Br at 2.49 to 2.61 Å [MnBr₅ trigonal bipyramid]", "Br1": "2 Mn at 2.52 Å (180° apart)", "Br2": "2 Mn at 2.57 and 2.61 Å (90° apart) and 2 Li at 3.28 Å", "Br3": "1 Mn at 2.49 Å and 2 Li at 2.63 and 2.67 Å"}, "shortest_distances_of_other_pairs_Å": {"Mn–Mn": 3.67}, "lowest_mixture_of_other_formulas": [{"formula": "Li2MnBr4", "space_group": "Cmmm", "share_of_atoms": 0.636, "formation_energy_eV_per_atom": -1.532, "structure_is_from": "the Materials Project"}, {"formula": "MnBr2", "space_group": "P-3m1", "share_of_atoms": 0.273, "formation_energy_eV_per_atom": -1.259, "structure_is_from": "the Materials Project"}, {"formula": "Br2", "share_of_atoms": 0.091}], "energy_above_that_mixture_meV_per_atom": 119}, "notes_on_the_results": {"notes": ["Through its 6 Br, Li shares edges with 3 Li and 2 Mn, and corners with 4 Mn. Through its 5 Br, Mn shares edges with 2 Li and 1 Mn, and corners with 4 Li and 1 Mn (Mn–Br–Mn 180°).", "Occupations of the d shells' natural orbitals, out of 1 for each spin, with U = 1.7 eV on Mn: Mn, majority 1.00 × 3, 0.99, 0.87 and minority 0.15, 0.08, 0.07, 0.04, 0.03."]}, "run_times": {"relaxation_and_ground_state": ["The learned potential PET-OMat, first guess at the structure, which DFT may not use (11 atoms): 13 s on 4 vCPUs (AMD EPYC).", "r²SCAN+U+rVV10 single point, 7 runs (11 atoms, spin-polarised): from 14 s (36 k-points) to 19 s (40 k-points, light settings) on 4 vCPUs (Intel Xeon), summing to 1.8 min.", "r²SCAN+U+rVV10 single point, 20 runs (spin-polarised): from 6 s (22 atoms, 20 k-points, light settings) to 26 s (22 atoms, 80 k-points) on 16 vCPUs, summing to 4.0 min.", "r²SCAN+U+rVV10 search for the lowest filling of the orbitals (11 atoms, 8 k-points, spin-polarised, light settings): 25 s on 4 vCPUs (Intel Xeon).", "r²SCAN+U+rVV10 relaxation (11 atoms, 60 k-points, spin-polarised, 8 steps): 24 s on 16 vCPUs (Intel Xeon).", "r²SCAN+U+rVV10 single point with band energies, 3 runs (22 atoms, 80 k-points, spin-polarised): from 38 s (bands at 15 k-points) to 90 s (bands at 131 k-points) on 16 vCPUs (Intel Xeon), summing to 3.0 min.", "Together these used 2.1 vCPU-hours."]}}